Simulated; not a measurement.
{"film": "amorphous In–Ga–Zn oxide (In:Ga:Zn = 1:1:2)", "defect": "one F in place of an O", "series": "F atoms in place of O in amorphous In–Ga–Zn oxide (In:Ga:Zn = 1:1:2), from site to site", "method": "Plane-wave PAW DFT in our DFT code, at the one k-point (¼, ¼, ¼) and at the film's own fixed lattice. r²SCAN found the structures, with the middle of a smooth cutoff at 330 eV in the searches and then at 540 eV. HSE06, DD-PBE0 and HISS are single points at those structures, at 510 eV. DD-PBE0 has 1/ε∞ = 0.28 of exact exchange, by the film's calculated ε∞, and HISS is a double range-separated hybrid. An even number of electrons was relaxed without spin, and then tested for a lower magnetic state in r²SCAN, but not in the hybrids. \"HSE06, relaxed\" is no single point, but has each structure converged again in HSE06. At each charge DFT relaxed starting structures about the site. Where a first round of those gave a form of the wanted sort, with an even number of electrons, a learned potential proposed more. The lowest form of that sort was taken, which needn't be the lowest in the cell. Where hops were searched, it then settled, step by step, into any lower minimum that it reaches with its charge kept, either over less than 0.2 eV or, if that minimum is no hop away, by a way no higher than its lowest hop. The film wasn't annealed about it. At +1 it's the ion F⁻ at the chosen O's site, or within 2.5 Å of it. At −1, r²SCAN searched for a form that traps two further electrons on metals, of which one lies within 4.2 Å of that site or of the ion. Where there is none, or the level (+1/−1) lies over the conduction edge, it's a shallow donor as far as this search shows, and any such trap is at most metastable. Its starts had the ion at or beside its site, so that form and level are for an ion that has had no time to diffuse away. Parting into a neutral vacancy and a distant ion is often lower, and is estimated apart, where both were calculated. That adds the vacancy's formation energy to that of the added ion that is its cell's lowest in r²SCAN, with no interaction or barrier. Charge 0 wasn't searched, since all three traps of one electron that we tested gave it to the band in a larger cell. A formation energy has the Fermi level at the same method's conduction edge, counts F from ½F₂ and O from ½O₂ at rest, and has Kumagai and Oba's correction for a charge's images. A level (q/q′) is the Fermi level at which those charges' lowest forms tie. Unless they say otherwise, levels are counted from the same method's conduction edge in the perfect cell, with its atoms at rest, so a positive one is in the band. The valence edge is that cell's highest filled level, and a level under it means that the holes would rather be in the band. Two charges' forms may lie at different places, and what is calculated from both then includes the energy of that move. The edges are from a 2×2×2 mesh through Γ. Electrons that spread over more than a quarter of the atoms are the band's, and give no value. Atoms' charges and spins, lengths and harmonic wavenumbers are r²SCAN's, the last with all but the defect's own atoms held. A free energy adds the ideal gases, those atoms' modes and an O₂'s spin states, less the chosen O's three modes for each O of the film that those atoms include or replace, and no other change in the film's vibrations or edges. To see whether the glass itself had relaxed, each of r²SCAN's forms was undone and relaxed, which can miss a gain. A form one hop away wasn't, and may include one. It's the end of a hop that was recorded, and others may end lower. In, Ga and Zn count as bonded to O, F or N within 2.65, 2.35 and 2.5 Å, and to Cl within 0.35 more. Two anions are bonded within 2.1 Å, or 2.3 with Cl. A metal's count of O leaves out an added O₂. Its bond to O is broken or made if it passes that length by 0.15 Å on both sides. Coordinates are in Å from the middle of the defect's anions, or from the O that has most of a lone hole, as are a form's distances to the chosen site and to other forms. The film's change leaves out any atom that is added or taken out, with its bonds.", "film's_making": "The film is modelled by 8 cubic, periodic and stoichiometric cells of 162 atoms, with no surface and no hydrogen of their own. A learned potential cooled each from a melt, at 30 K/ps from 1,900 to 700 K, at no pressure. Most compositions were cooled more slowly, but those like this one then tend to crystallise. r²SCAN relaxed the cells to zero pressure, though a cube keeps a shear stress of about 1 GPa, and aged them: it put a vacancy (neutral, and +2) or a proton at each O, or a hydride beside each metal atom, relaxed, undid that and relaxed again, and kept any form that was over 0.04 eV lower with no O–O or metal–metal bond. A wider search can still find lower ones. A sputtered or ALD film isn't made so, and its structure may differ.", "known_errors": "At 30 sites of ten such defects in three compositions, r²SCAN's search was repeated with up to twice the starts and other random shakes. Of their 55 forms, 51 kept their energy within 0.05 eV. The other four differed by 0.3 to 0.5 eV (20 to 35% of r²SCAN's mean gap), two each way, so a search can miss a lower form. The two that fell were among the five traps beside F or Cl, so the level (+1/−1) may well be too high, there by 0.15 eV. In cells four times as large, relaxed again in r²SCAN at the lower cutoff and with no new search, 55 formation energies moved by 0.13 eV, and 39 levels by 0.12 (root mean squares; both about 9% of that gap). Those of charged added O, of two holes and of two trapped electrons moved by up to 0.5. At the same structures, 16 r²SCAN levels differed in VASP by 0.04 eV, and 47 formation energies by 0.08 (root mean squares; 3 and 6% of that gap). From each method's conduction edge, 27 two-electron levels of added O, and of N, F or Cl in an O's place, lay on average 0.60 eV higher in r²SCAN than in the RPA with G₀W₀'s edge, and 0.42 higher in HSE06 (20 and 14% of G₀W₀'s gap). DD-PBE0's and HISS's differed from the RPA's by 2 and 4% of it (root mean squares).", "lab_check": "No energy or level of this defect in an amorphous film was compared with a measurement, so those and their trends with composition are unchecked. In crystals, the enthalpies of making ZnF₂ and GaF₃ from their metals' oxides and F₂, with O₂ given off, were compared with measured ones, at 298 K and with r²SCAN's harmonic modes. HSE06's were 2.5% off (0.05 eV for each F; a root mean square), within our bar of 0.2 eV, r²SCAN's and DD-PBE0's 3%, and HISS's 6%. In crystalline In₂O₃ and ZnO, r²SCAN's search found no form that traps further electrons. That agrees with measured films of In₂O₃ and (Mg,Zn)O, in which F is a shallow donor, though most of their F gives no carrier. HSE06's gap of amorphous InGaZnO₄ is 21% under measured ones, and DD-PBE0's and HISS's are 8 to 9% over.", "cell": {"atoms": "In18 Ga18 Zn36 O90", "side_Å": 12.73, "film's_density_g/cm³": 5.67}, "site": "cell 8, site 133 (In2Zn2), an O that was chosen at random, apart from its cell's others", "that_O_in_the_perfect_film": {"its_metals_(and_how_many_O_each_has)": "Zn at 1.97 Å (4 O), Zn at 2.07 Å (5 O), In at 2.13 Å (6 O), In at 2.29 Å (6 O)", "Bader_charge_e": -1.28, "electron's_potential_energy_over_the_mean_at_O_eV": 0.06, "atoms_within_3.5_Å_of_it_xyz": "O 0.00 0.00 0.00; Zn -1.03 -1.67 -0.19; Zn 0.62 -0.43 1.93; In -1.22 1.66 -0.57; In 0.84 -0.19 -2.12; O 0.09 -2.38 1.27; O -0.96 0.91 -2.54; O 0.75 2.88 -0.09; O -0.62 -2.09 -2.14; O 0.95 1.48 2.62; O 2.00 -1.98 -1.54; O -1.51 2.56 1.38; Ga 0.30 2.91 1.69; O 2.01 1.59 -2.26; O 3.22 0.96 0.66; O -3.28 1.12 -0.28; Zn 1.60 -3.09 0.18; O -2.89 -1.88 -0.53"}, "cell's_gap_eV": {"r²SCAN": 1.32, "HSE06": 2.43, "DD-PBE0": 3.41, "HISS": 3.34, "HSE06, relaxed": 2.46}, "calculated_static_permittivity_in_the_correction": 11.5, "charges": [{"charge": "+1", "starting_structures": "22", "it_is": "a fluoride ion", "its_anions": [{"atom": "F", "its_metals_(and_how_many_O_each_has)": "Zn at 2.08 Å (3 O), In at 2.20 Å (5 O), In at 2.37 Å (5 O)", "Bader_charge_e": -0.8}], "from_the_chosen_site_Å": 0.13, "film's_change": {"furthest_move": "Zn by 0.49 Å"}, "atoms_within_3.5_Å_xyz": "F 0.00 0.00 0.00; Zn -0.96 -1.85 -0.06; In -1.23 1.74 -0.54; In 0.88 -0.24 -2.18; Zn 0.94 -0.70 2.37; O 0.24 -2.31 1.37; O -0.90 0.90 -2.45; O 0.78 2.78 -0.02; O -0.53 -2.08 -2.02; O 1.01 1.34 2.69; O 2.07 -1.97 -1.46; O -1.45 2.49 1.46; Ga 0.36 2.79 1.78; O 2.06 1.51 -2.18; O -2.80 -1.88 -0.44; O -3.22 1.10 -0.20; O 3.29 0.90 0.76", "its_own_atoms'_wavenumbers_cm⁻¹": [357, 255, 196], "formation_energy_eV": {"r²SCAN": -1.11, "HSE06": -0.9, "DD-PBE0": -0.51, "HISS": -0.61, "HSE06, relaxed": -0.87}, "of_which_the_images'_correction_in_r²SCAN_eV": 0.12, "to_add_for_a_free_energy_eV": {"against": "1 bar of F₂ and 0.2 bar of O₂"}}, {"charge": "−1", "starting_structures": "40, of which 26 shared their charge with a band, or had no bond to hold it", "it_is": "a fluoride ion, with two electrons trapped near it", "its_anions": [{"atom": "F", "its_metals_(and_how_many_O_each_has)": "In at 2.06 Å (4 O), Zn at 2.17 Å (4 O), Zn at 2.21 Å (4 O)", "Bader_charge_e": -0.78}], "trapped_electrons": {"of_the_highest_filled_level": "Zn with 3 O has 18% (and gains 0.38 e), In with 4 O has 16% (and gains 0.67 e)", "closest_of_those_metals": "Zn–In at 2.57 Å, against 3.07 in the perfect film"}, "from_the_chosen_site_Å": 1.97, "film's_change": {"furthest_move": "Zn by 4.02 Å", "move_over_0.5_Å": "4 Zn, 2 In and 4 O", "bonds_broken": "3 In–O and 9 Zn–O", "bonds_made": "1 In–O and 7 Zn–O"}, "atoms_within_3.5_Å_xyz": "F 0.00 0.00 0.00; In -0.53 0.67 -1.87; Zn 1.95 -0.51 0.79; Zn -0.96 -0.68 1.87; O 1.52 -2.19 -0.06; O 0.89 -0.49 2.48; O -0.36 2.63 -0.42; O 2.10 1.58 1.06; O -2.53 0.41 1.30; O -1.63 -1.33 -2.10; O -1.21 -2.53 1.20; Zn -2.27 2.04 0.17; Ga 1.39 2.93 0.04; O -2.49 1.28 -1.65; Ga 0.52 -3.30 1.00", "its_own_atoms'_wavenumbers_cm⁻¹": [438, 219, 202], "trapped_electrons'_Kohn–Sham_level_from_the_conduction_edge_eV": {"r²SCAN": -0.53, "HSE06": -1.19, "DD-PBE0": -2.08, "HISS": -1.73}, "formation_energy_eV": {"r²SCAN": 0.98, "HSE06": 0.71, "DD-PBE0": 0.27, "HISS": 0.2}, "of_which_the_images'_correction_in_r²SCAN_eV": 0.11, "to_add_for_a_free_energy_eV": {"against": "1 bar of F₂ and 0.2 bar of O₂"}}], "between_the_charges'_forms_in_r²SCAN_Å": {"+1 and −1": 2.0}, "levels_from_the_conduction_edge_eV": {"(+1/−1)": {"r²SCAN": 1.05, "HSE06": 0.81, "DD-PBE0": 0.39, "HISS": 0.4}}, "stablest_of_these_charges_at_the_conduction_edge,_before_any_hop": {"r²SCAN": "+1", "HSE06": "+1", "DD-PBE0": "+1", "HISS": "+1"}, "those_methods_agree_on_it": true, "energy_of_filling_it_from_½F₂,_with_electrons_at_the_conduction_edge_eV": {"from charge 0 to +1": {"r²SCAN": -4.79, "DD-PBE0": -4.0, "HISS": -4.43, "HSE06, relaxed": -4.3}, "from charge +2 to +1": {"HISS": -6.0}}, "if_it_parts_into_that_vacancy_and_a_distant_ion": {"added_ions_compared_in_this_cell": 2, "formation_energy_of_the_lowest_at_−1_eV": {"r²SCAN": -3.32, "HSE06": -3.23, "DD-PBE0": -3.68, "HISS": -3.79, "HSE06, relaxed": -3.27}, "its_sum_with_the_neutral_vacancy's_eV": {"r²SCAN": 0.35, "HSE06": 0.21, "DD-PBE0": -0.19, "HISS": 0.03, "HSE06, relaxed": 0.17}, "that_sum_over_the_searched_form_at_−1_eV": {"r²SCAN": -0.62, "HSE06": -0.51, "DD-PBE0": -0.46, "HISS": -0.17}, "level_(+1/−1)_with_that_sum,_from_the_conduction_edge_eV": {"r²SCAN": 0.73, "HSE06": 0.55, "DD-PBE0": 0.16, "HISS": 0.32, "HSE06, relaxed": 0.52}}, "notes": ["At charge −1, in r²SCAN, the highest filled level lies within 0.55 eV of the conduction edge, so in a larger cell the band may take its electrons.", "At charge −1 the ion lies 2.0 Å from its site, so that form may be better seen as an added ion near a neutral vacancy.", "At charge −1, relaxing in HSE06 led to another structure, with a move of 0.9 Å, so that has no value.", "At charge −1, the film doesn't go back once the defect is undone, but in r²SCAN stays 0.86 eV over where it began.", "In r²SCAN, HSE06, DD-PBE0 and HISS it's a shallow donor here, unless the ion can leave its site behind, and this form at −1 is at most metastable."], "note_on_the_runs": "A run of rough relaxations has up to four, with the time of all and the steps of the longest.", "run_times": ["rough r²SCAN relaxations of a search, in our DFT code, 27 runs (162 atoms): 117 to 1,618 s each on 4 vCPUs (AMD EPYC, Intel Xeon).", "relaxations with a learned potential, and not DFT (162 atoms): 7 s on one shared H100.", "r²SCAN relaxation and single point, in our DFT code, 4 runs (162 atoms): 171 to 456 s each on 8 vCPUs (AMD EPYC, Intel Xeon).", "single points in HSE06, DD-PBE0, HISS, with the search for lower states, in our DFT code, 2 runs (162 atoms): 39 to 41 s each on one H100.", "HSE06 relaxation and single point, in our DFT code, 2 runs (162 atoms): 26 to 36 s each on one H100.", "r²SCAN force constants by finite differences, in our DFT code, 3 runs (162 atoms): 232 to 361 s each on 8 vCPUs (AMD EPYC, Intel Xeon).", "the molecule F₂ in each method, with its modes, in our DFT code (2 atoms): 385 s on 8 vCPUs (Intel Xeon).", "the molecule O₂ in each method, in our DFT code (2 atoms): 54 s on one H200.", "rough r²SCAN relaxations of a search, in our DFT code (162 atoms): 45 s on 8 vCPUs (AMD EPYC).", "single points in HSE06, DD-PBE0, HISS, with the search for lower states, in our DFT code (162 atoms): 41 s on one H200.", "HSE06 relaxation and single point, in our DFT code (162 atoms): 23 s on one H200.", "single points in r²SCAN, HSE06, DD-PBE0, HISS, with the search for lower states, in our DFT code (162 atoms): 154 s on one H200.", "single points in HSE06, with the search for lower states, in our DFT code (162 atoms): 38 s on one H200."]}